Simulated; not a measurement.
{"formula": "ScNbS4", "space_group": "C2/m", "property": "band gap", "method": {"name": "HSE06, without phonons or spin–orbit coupling, but for the values that name the coupling", "program": "dft", "known_error": "In our tests on 27 semiconductors to which it gave under 1 eV, HSE06 missed the measured gap by 0.2 eV on average."}, "notes": ["The change that spin–orbit coupling makes to the gap is from HSE06 made self-consistent with it.", "Coordinates of k are in the reciprocal axes of the conventional cell."], "caution": "The crystal's structure or ground state is in some doubt; see the notes after the results.", "values": {"band_gap_eV": 0.35, "gap_type": "direct", "valence_top_at": "Γ", "conduction_bottom_at": "Γ", "least_direct_gap_eV": 0.35, "band_gap_with_spin_orbit_eV": 0.31, "least_direct_gap_with_spin_orbit_eV": 0.31}, "structure": {"cell": {"a": 13.067, "b": 3.547, "c": 6.202, "beta": 118.35}, "sites": [["Sc", "2a", 0, 0, 0], ["Nb", "2d", 0, 0.5, 0.5], ["S", "4i", 0.1253, 0, 0.7814], ["S", "4i", 0.3767, 0, 0.6943]], "relaxed_in": "r²SCAN+rVV10", "starting_structure": "a calculated one from the Alexandria database"}, "ground_state": {"method": "r²SCAN+rVV10", "program": "dft", "energy_above_hull_meV_per_atom": 78, "band_gap_eV": 0.0, "magnetic_order": "none"}, "notes_on_the_results": {"notes": ["The valence bands are as high at a point near k = (0, 0.07, 0), to within 0.01 eV.", "The remaining notes are on the crystal's structure and ground state.", "The ground state's bands, in r²SCAN+rVV10, touch or overlap only slightly, and that functional can close a real gap."]}, "run_times": {"this_property": ["HSE06 single point with band energies, 3 runs (6 atoms, 135 k-points): from 14 s to 17 s (both of those: bands at 5 k-points) on 16 vCPUs (AMD EPYC), summing to 47 s.", "HSE06 single point (6 atoms, 135 k-points): 11 s on 16 vCPUs (AMD EPYC).", "r²SCAN+SOC single point with band energies (6 atoms, 240 k-points, with a search for the band edges over many further k-points): 17 s on 16 vCPUs (AMD EPYC).", "HSE06+SOC single point with band energies, 3 runs (6 atoms, 135 k-points): from 1.7 min (bands at 3 k-points) to 2.5 min (bands at 5 k-points) on 16 vCPUs (AMD EPYC), summing to 6.0 min.", "r²SCAN single point, 2 runs (6 atoms): 5 s (64 k-points) and 18 s (768 k-points) on 4 vCPUs (AMD EPYC).", "r²SCAN single point with band energies, 2 runs (6 atoms, 384 k-points): 10 s (bands at 483 k-points) and 21 s (bands at 1,711 k-points) on 16 vCPUs (AMD EPYC).", "r²SCAN single point with band energies (6 atoms, 384 k-points, bands at 13 k-points): 11 s on 4 vCPUs (AMD EPYC).", "Together these used 2.1 vCPU-hours."]}}